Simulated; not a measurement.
{"formula": "SrB4Se7", "space_group": "Pmn2_1", "property": "elastic stiffness", "method": {"name": "r²SCAN, from the stresses under strains of about 1% with the atoms relaxed, at 0 K", "program": "dft", "known_error": "In our tests of r²SCAN on semiconductors and insulators without moments, the bulk modulus was typically 6% from the measured one (167 crystals), and the shear modulus 4%, mostly too high (57)."}, "notes": ["The constants are the independent ones, in Voigt's notation, with x along a and y in the plane of a and b.", "The first three moduli are a polycrystal's, as Hill's means of Reuss's and Voigt's bounds, and they give the sound speeds and the Debye temperature. The hydrostatic bulk modulus is a single crystal's, in the limit of zero pressure. The minimum conductivity is Cahill's estimate of what vibrations alone would carry in the same solid fully disordered, at high temperature, and isn't the crystal's.", "An elastically stable crystal can still have unstable vibrations.", "The remaining notes are on the crystal's structure and ground state.", "The gap in r²SCAN is typically 20 to 30% too narrow, by our tests."], "structure": {"cell": {"a": 14.033, "b": 5.852, "c": 5.651}, "sites": [["Sr", "2a", 0, 0.1827, 0], ["B", "4b", 0.1233, 0.6714, 0.3866], ["B", "4b", 0.2479, 0.1746, 0.404], ["Se", "2a", 0, 0.8257, 0.5067], ["Se", "4b", 0.1227, 0.3334, 0.483], ["Se", "4b", 0.1237, 0.7122, 0.024], ["Se", "4b", 0.2429, 0.8363, 0.524]], "relaxed_in": "r²SCAN", "starting_structure": "a calculated one from the Alexandria database"}, "values": {"bulk_modulus_GPa": 55.3, "shear_modulus_GPa": 40.9, "young_modulus_GPa": 98.5, "poisson_ratio": 0.2, "elastically_stable": true, "elastic_constants_GPa": {"C11": 99.7, "C12": 31.8, "C13": 25.5, "C22": 123, "C23": 15.5, "C33": 130, "C44": 34.4, "C55": 40.1, "C66": 39.6}, "density_g_per_cm3": 4.89, "hydrostatic_bulk_modulus_GPa": 55.2, "bulk_modulus_bounds_GPa": [55.2, 55.4], "shear_modulus_bounds_GPa": [40.3, 41.5], "universal_anisotropy_index": 0.15, "bulk_over_shear_modulus": 1.35, "young_moduli_along_x_y_z_GPa": [87.9, 113, 123], "linear_compressibilities_along_x_y_z_per_TPa": [6.77, 5.66, 5.67], "longitudinal_sound_speed_km_per_s": 4.74, "transverse_sound_speed_km_per_s": 2.89, "mean_sound_speed_km_per_s": 3.19, "debye_temperature_K": 354, "minimum_lattice_thermal_conductivity_W_per_m_K": 0.81}, "ground_state": {"method": "r²SCAN", "program": "dft", "energy_above_hull_meV_per_atom": 40, "magnetic_order": "none"}, "run_times": {"this_property": ["r²SCAN relaxation in a fixed cell for the elastic constants, 7 runs (24 atoms, 36 k-points): from 20 s (3 steps) to 57 s (5 steps) on 16 vCPUs, summing to 5.2 min."]}}